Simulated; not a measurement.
{"formula": "FeCoPd3", "space_group": "P2_1/m", "property": "magnetic ground state among collinear orders", "method": {"name": "r²SCAN", "program": "dft", "known_error": "On metals of V to Ni other than oxides and halides in our tests, it told rightly whether a magnet has a net moment or is an antiferromagnet in 82 of 96, made strong magnets' net moments 14% too large on average, and gave moments to 13 of 22 that have no magnetic order. Its competing phases and elements may have used any of our builds. Put on one zero, their energies agreed within 0.13 meV per atom in nine of ten, but about one magnetic run in fifty ended in another state."}, "notes": ["The moments are spins alone, and a site's is that within a sphere whose radius is about 0.4 of its atom's shortest bond.", "A label such as Pd1 counts that element's sites, in the structure's order.", "Moments that are too large can reverse the polarisation's sign, as they do in iron.", "r²SCAN puts the magnetic metals Cr, Fe and Co too low in energy beside many of their compounds, so one that has been made can seem unstable, most of all where that element is among its competing phases.", "In our tests r²SCAN made most magnetic metals' net moments too large, a few by over half. A weak moment can be several times too large, and even a large one may not be real."], "caution": "Some of these results are doubtful; see the notes after them.", "structure": {"cell": {"a": 4.657, "b": 4.366, "c": 7.144, "beta": 108.83}, "sites": [["Fe", "2e", 0.2254, 0.25, 0.2962], ["Co", "2e", 0.613, 0.25, 0.0956], ["Pd", "2e", 0.0435, 0.25, 0.9049], ["Pd", "2e", 0.445, 0.25, 0.709], ["Pd", "2e", 0.8242, 0.25, 0.4894]], "relaxed_in": "r²SCAN", "starting_structure": "a calculated one from the Alexandria database"}, "values": {"magnetic_order": "ferromagnetic", "kind_of_order_is_decided_in_this_method": true, "net_moment_μB_per_formula_unit": 6.2, "magnetisation_T": 1.05, "site_moments_μB": {"Fe": 3.42, "Co": 2.15, "Pd1": 0.34, "Pd2": 0.32, "Pd3": 0.29}, "spin_polarisation_at_fermi_level_percent": -55, "list_of_orders": [{"order": "parallel spins", "energy_meV_per_magnetic_atom": 0}, {"order": "spins opposed in none of the Co–Co pairs at 2.61 Å, none of the Co–Fe pairs at 2.75 Å, all of the Fe–Fe pairs at 3.87 Å and all of the Co–Fe pairs at 5.40 Å", "energy_meV_per_magnetic_atom": 62}, {"order": "spins opposed in all of the Co–Co pairs at 2.61 Å, none of the Co–Fe pairs at 2.75 Å, none of the Fe–Fe pairs at 3.87 Å and all of the Co–Fe pairs at 5.40 Å", "energy_meV_per_magnetic_atom": 128}, {"order": "Co opposed to Fe (spins opposed in none of the Co–Co pairs at 2.61 Å, all of the Co–Fe pairs at 2.75 Å, none of the Fe–Fe pairs at 3.87 Å and all of the Co–Fe pairs at 5.40 Å)", "energy_meV_per_magnetic_atom": 174}]}, "ground_state": {"method": "r²SCAN", "program": "dft", "energy_above_hull_meV_per_atom": 62}, "notes_on_the_results": {"notes": ["By their coarse meshes of k-points, the list's energies can be several meV off.", "The polarisation is averaged over about 0.1 eV, and is negative since it favours the minority spin.", "This is the lowest state found from 26 collinear starts. The list's distances and energies, per Fe or Co atom, are from rougher runs with fewer k-points, on the structure relaxed from parallel spins. With the two compared states relaxed and with the full k-points, the best other state lies 60 meV per Fe or Co atom higher. The list leaves out further states, from +134 up."]}}